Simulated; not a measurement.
{"title": "Sc in place of Al, by its depth in H-covered AlN(000-1)", "sort": "surface segregation", "process": "epitaxy on AlN from the vapour, or its doping, pretreatment or contamination", "equation": "Sc (deep) + Al (shallow) → Sc (shallow) + Al (deep)", "surface": "H-covered AlN(000-1): the face that ends in N. Three top atoms in four bear H.", "series": [{"series": "surface segregation, as the dopant changes (its sublattice: cation sites; crystal: AlN; face: (000-1); cover: H; with one top atom in four uncovered)", "what_changes": "the dopant", "here": "Sc"}, {"series": "surface segregation, as the crystal changes (dopant: Sc; its sublattice: cation sites; face: (000-1); cover: H; with one top atom in four uncovered)", "what_changes": "the crystal", "here": "AlN"}, {"series": "surface segregation, as the face changes (dopant: Sc; its sublattice: cation sites; crystal: AlN; cover: H)", "what_changes": "the face", "here": "(000-1), with one top atom in four uncovered"}], "method": {"slab": "The slab has 10 atomic layers, and was built at the bulk's r²SCAN+rVV10 lattice constants. Its lowest two layers are held, as is the underside's ending of H on three dangling bonds in four and NH₃ on the fourth. The top's reconstruction and cover were chosen, and weren't tested against others. The dopant was relaxed from the lattice's sites. No other form, such as an interstitial, was searched for. For this record DFT relaxed all but the 45 held atoms of the slab's 150 (Al₅₉ScN₆₃H₂₇), in a periodic cell of 10.75 by 10.75 Å at 120° (1.00 nm²) that is 27.5 Å high. Any DFT that went into making the slab beforehand, as for its lattice constants, was done in our DFT code, another plane-wave PAW code.", "dft": "Plane-wave PAW DFT in VASP 6.6.1, with a cutoff of 500 eV, a 2×2 mesh of k-points shifted from Γ by 0.5 and 0.5 of a step, Gaussian smearing of 0.02 eV and a dipole correction. The PAW datasets are VASP's Al, H_GW, N_GW_new and Sc_sv_GW, whose projectors are applied in real space on slabs. Structures were converged on r²SCAN+rVV10's own forces, to 0.03 eV/Å unless a doubt says otherwise, by our optimiser, in which a learned potential only chooses the next point. Each energy is then a single point from a fresh start, with its total moment held at a whole number. Where a closed shell on a slab had orbitals that polarise easily, or a narrow gap, a start with opposed moments was tried too, and a triplet if that won, if the gap was narrow or, in r²SCAN+rVV10, if one atom had filled and empty levels close together. A molecule with a small gap was tried at other total moments. Other methods began from r²SCAN+rVV10's moments, and on a slab kept an open shell's total. The lowest state is given, and that search can miss a lower one. The values in HSE06-D3(BJ), rev-vdW-DF2 and RPBE are such single points on r²SCAN+rVV10's structures, and not those methods' own minima or saddles. RPBE has no dispersion term, so can put a state that dispersion binds, as it does a large adsorbed molecule, far too high. Short launches in RPBE start each run, seed its spins, and print the charges of r²SCAN+rVV10's orbitals, which they then hold still. Their energies and forces, of which VASP can warn, aren't used.", "search": "Each slab was relaxed by DFT from the built lattice, with no search for rebuilt forms, so a lower form may exist."}, "known_errors": ["This sort of step missed our check against measurements. Against 6 measured segregation enthalpies on Si(001) and Ge(001), r²SCAN+rVV10 was off by 0.29 eV on average (53% of their mean size), and too low in 4. On the same structures the error was 0.30 eV (53%) in HSE06-D3(BJ), 0.26 eV (47%) in rev-vdW-DF2, 0.28 eV (51%) in RPBE. Of 9 differences over 0.3 eV between those cases, r²SCAN+rVV10 had the right sign in 8, and was off by 0.39 eV (72%) on average. The references are all one laboratory's, from growth that may not have reached equilibrium, and no compound was checked. These checks, and any counts of repeated searches, are from calculations in our DFT code, another code. On our DFT code's structures for 81 cases, VASP's barriers and energies differed from that code's by a mean 0.016 eV in r²SCAN+rVV10 (1.4% of their mean size), by 0.009 eV or less in HSE06-D3(BJ) and RPBE (under 1%), and by 0.031 eV in rev-vdW-DF2 (3%). In the 38 quickest of 64 cases that were repeated whole, r²SCAN+rVV10's values differed by a median 0.013 eV (1%). But three of those searches ended with another path or site, and had values up to fourfold, or 1.5 eV, apart.", "In our DFT code, a finer k-mesh moved barriers and reaction energies by under 0.01 eV on average (under 1%), and by 0.17 eV at most.", "Segregation energies can depend more on the k-mesh than that average, where the dopant gives a carrier. A dopant can also give its carrier to the surface's own states, and its energy then needn't have levelled off by the deep reference's layer. Those tests were in our DFT code.", "Energies are electronic ones, extrapolated to no smearing, with no zero-point, thermal or entropy terms and no spin–orbit coupling. They hold for this slab and coverage, and the slab's size wasn't varied for this case."], "values": [{"quantity": "segregation energy to the second atomic layer", "definition": "The neutral slab's energy with the Sc atom there, less that with it in the sixth atomic layer, so it's negative where the shallower site is favoured. There is one Sc atom to 100 Å² of the face, so neither state is the dilute bulk's. Where a layer has several such sites, the lowest counts.", "eV": {"r²SCAN+rVV10": 0.04, "HSE06-D3(BJ)": 0.08, "rev-vdW-DF2": 0.03, "RPBE": -0.03}, "agreement": "The slab's 3 methods with dispersion agree on the sign, and span 0.05 eV."}, {"quantity": "segregation energy to the fourth atomic layer", "definition": "As for the value before, at this site.", "eV": {"r²SCAN+rVV10": -0.22, "HSE06-D3(BJ)": -0.2, "rev-vdW-DF2": -0.19, "RPBE": -0.17}, "agreement": "The slab's 3 methods with dispersion agree on the sign, and span 0.03 eV, or 14% of r²SCAN+rVV10's value. RPBE, without dispersion, has the same sign as r²SCAN+rVV10."}], "notes": ["HSE06-D3(BJ)'s exact exchange is on VASP's coarser grid (PRECFOCK = Fast). "], "states": {"about": "All of these are r²SCAN+rVV10's, unless a key names another method. An atom's number is its place in the cell, and a bonded neighbour is any atom within about 1.3 times the sum of the covalent radii, which at a saddle can be a mere contact. A slab's gap and edges are those of the whole thin slab at its k-points, surface states and underside included, so they aren't the material's own. Those points omit Γ, so they can overstate even the slab's gap, and serve only to compare states. The dipole is the whole cell's, and is positive where its positive end is on top. Bader's charges are from VASP's smooth valence density, in basins that critic2 found, and in tests lay up to 0.23 e from those of our DFT code (about 6% of Si's, and 10% of H's). ", "each": [{"state": "Sc in the second atomic layer", "formula": "Al₅₉ScN₆₃H₂₇", "forms_relaxed_by_dft": 2, "bonded_neighbours_Å": {"Sc15": "N1 1.95, N3 2.09, N5 2.09, N27 2.10"}, "bader_charges_e": {"Sc15": 1.88}, "gap_eV": {"r²SCAN+rVV10": 3.36, "HSE06-D3(BJ)": 3.86}, "band_edges_from_the_vacuum_eV": {"r²SCAN+rVV10": {"highest_filled": -4.04, "lowest_empty": -0.68}, "HSE06-D3(BJ)": {"highest_filled": -4.53, "lowest_empty": -0.67}}, "dipole_e_Å": 1.15, "positions_Å": "N1 1.86 -0.11 18.89; N3 -1.12 1.54 18.97; N5 1.91 3.29 18.97; Sc15 0.91 1.53 18.44; N27 0.89 1.56 16.34"}, {"state": "Sc in the fourth atomic layer", "formula": "Al₅₉ScN₆₃H₂₇", "forms_relaxed_by_dft": 2, "bonded_neighbours_Å": {"Sc37": "N25 2.06, N27 2.06, N35 2.06, N49 2.10, N1 2.69"}, "bader_charges_e": {"Sc37": 1.88}, "gap_eV": {"r²SCAN+rVV10": 3.22, "HSE06-D3(BJ)": 3.73}, "band_edges_from_the_vacuum_eV": {"r²SCAN+rVV10": {"highest_filled": -3.88, "lowest_empty": -0.67}, "HSE06-D3(BJ)": {"highest_filled": -4.39, "lowest_empty": -0.65}}, "dipole_e_Å": 1.24, "positions_Å": "N1 1.79 0.00 18.61; N25 3.79 0.00 16.43; N27 0.79 1.73 16.43; N35 0.79 -1.73 16.43; Sc37 1.79 0.00 15.92; N49 1.79 0.00 13.83"}, {"state": "Sc in the sixth atomic layer", "formula": "Al₅₉ScN₆₃H₂₇", "forms_relaxed_by_dft": 2, "bonded_neighbours_Å": {"Sc63": "N75 2.05, N49 2.05, N51 2.05, N53 2.05"}, "bader_charges_e": {"Sc63": 1.87}, "gap_eV": {"r²SCAN+rVV10": 3.34, "HSE06-D3(BJ)": 3.8}, "band_edges_from_the_vacuum_eV": {"r²SCAN+rVV10": {"highest_filled": -4.02, "lowest_empty": -0.69}, "HSE06-D3(BJ)": {"highest_filled": -4.53, "lowest_empty": -0.73}}, "dipole_e_Å": 1.16, "positions_Å": "N49 1.87 -0.14 13.96; N51 -1.06 1.55 13.93; N53 1.88 3.24 13.93; Sc63 0.90 1.55 13.34; N75 0.90 1.55 11.29"}]}, "run_times": ["r²SCAN+rVV10 relaxation in VASP, with the learned potential PET-MAD choosing the steps, 6 runs (150 atoms): 800 to 1,180 s each on 32 vCPUs (AMD EPYC).", "r²SCAN+rVV10 single point in VASP, after a rough start in RPBE, 6 runs (150 atoms): 455 to 558 s each on 32 vCPUs (AMD EPYC, Intel Xeon).", "rev-vdW-DF2 single point in VASP, after a rough start in RPBE, 3 runs (150 atoms): 592 to 1,512 s each on 16 vCPUs (AMD EPYC).", "RPBE single point in VASP, after a rough start in RPBE, 3 runs (150 atoms): 337 to 614 s each on 16 vCPUs (AMD EPYC).", "HSE06-D3(BJ) single point in VASP, after a rough start in RPBE, 3 runs (150 atoms): 4,476 to 5,467 s each on 32 vCPUs (AMD EPYC, Intel Xeon)."]}